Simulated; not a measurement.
{"formula": "NaLaSiO4", "space_group": "Pnma", "property": "band gap", "method": {"name": "HSE06, without phonons or spin–orbit coupling, but for the values that name the coupling", "program": "dft"}, "notes": ["Coordinates of k are in the reciprocal axes of the conventional cell."], "structure": {"cell": {"a": 7.084, "b": 5.466, "c": 9.631}, "sites": [["Na", "4c", 0.1631, 0.25, 0.0559], ["La", "4c", 0.5015, 0.25, 0.8061], ["Si", "4c", 0.227, 0.25, 0.4161], ["O", "4c", -0.0029, 0.25, 0.4307], ["O", "4c", 0.3191, 0.25, 0.5723], ["O", "8d", 0.2081, 0.5043, 0.8347]], "relaxed_in": "r²SCAN", "starting_structure": "a calculated one from the Materials Project"}, "values": {"band_gap_eV": 6.06, "gap_type": "direct", "valence_top_at": "Γ", "conduction_bottom_at": "Γ", "least_direct_gap_eV": 6.06, "band_gap_with_spin_orbit_eV": 6.06}, "ground_state": {"method": "r²SCAN", "program": "dft", "energy_above_hull_meV_per_atom": 7, "band_gap_eV": 5.05, "magnetic_order": "none"}, "notes_on_the_results": {"notes": ["The valence bands are as high at a point near k = (0.17, 0, 0), to within 0.01 eV.", "Spin–orbit coupling doesn't change the gap in r²SCAN on this structure, and so is taken not to change HSE06's.", "The remaining notes are on the crystal's structure and ground state.", "The crystal lies 7 meV per atom above another structure of this formula, one from the Materials Project in space group Pna2_1."], "on_the_method": {"known_error": "In our tests on 19 crystals other than halides to which it gave over 6 eV, HSE06 missed the measured gap, mostly an edge of absorption, by 0.65 eV on average, and was usually too narrow."}}, "run_times": {"this_property": ["HSE06 single point with band energies (28 atoms, 18 k-points, bands at 8 k-points): 25 s on 16 vCPUs (AMD EPYC).", "r²SCAN+SOC single point with band energies (28 atoms, 36 k-points, with a search for the band edges over many further k-points): 31 s on 16 vCPUs (Intel Xeon).", "Together these used 15 vCPU-minutes.", "Of these, the runs added for a study of the band edges with spin–orbit coupling (methods run: r²SCAN+SOC) used 8.3 vCPU-minutes.", "A calculation may also rest on runs that weren't added for it."]}}